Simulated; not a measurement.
{"formula": "Ga2SiS", "space_group": "I-42d", "property": "quasiparticle band gap", "method": {"name": "G₀W₀ from r²SCAN, without phonons or spin–orbit coupling, but for the values that name the coupling", "program": "dft", "known_error": "In our tests on 44 semiconductors without heavy atoms, none an oxide, G₀W₀ from r²SCAN missed the measured band gap by 0.15 eV on average, and was more often too wide."}, "notes": ["For the gap with spin–orbit coupling, each band edge is moved as the coupling moves it in r²SCAN.", "The DFT code gives the quasiparticle levels, and our own scripts extrapolate them in plane waves and k-points and interpolate them onto a denser mesh of k-points.", "Coordinates of k are in the reciprocal axes of the conventional cell."], "caution": "Some of these results are doubtful; see the notes after them.", "structure": {"cell": {"a": 5.536, "c": 11.236}, "sites": [["Ga", "8d", 0.2392, 0.25, 0.125], ["Si", "4a", 0, 0, 0], ["S", "4b", 0, 0, 0.5]], "relaxed_in": "r²SCAN", "starting_structure": "a calculated one from the Alexandria database"}, "values": {"band_gap_eV": 2.28, "gap_type": "indirect, but nearly direct", "valence_top_at": "Γ", "conduction_bottom_at": "zone-boundary point k = (0.5, 0.5, 0)", "least_direct_gap_eV": 2.32, "least_direct_gap_at": "Γ", "numerical_error_eV": 0.08, "quasiparticle_weight_at_valence_top": 0.77, "quasiparticle_weight_at_conduction_bottom": 0.78, "gap_between_the_same_states_in_r²SCAN_eV": 1.7, "gap_between_the_same_states_with_bare_exchange_eV": 6.9, "band_gap_with_spin_orbit_eV": 2.25, "least_direct_gap_with_spin_orbit_eV": 2.32}, "ground_state": {"method": "r²SCAN", "program": "dft", "energy_above_hull_meV_per_atom": 51, "band_gap_eV": 1.7, "magnetic_order": "none"}, "notes_on_the_results": {"notes": ["Those differ slightly, which adds to the error of any difference between the runs, and can by itself fail a check.", "Other k-points, in another valley or along a flat band, lie so near an edge in energy that whether the gap is direct is too close to tell. Taken at face value, the valence band is 0.02 eV lower at a point near k = (0.25, 0.25, 0) than at Γ, and the conduction band is 0.02 eV higher at a point near k = (0, 0, 0.84) than at the zone-boundary point k = (0.5, 0.5, 0).", "On 75 k-points, with the screening and the empty bands cut off at 100 eV, G₀W₀'s gap is an unconverged 2.23 eV. Extrapolating the mesh, from 32 and 75 points, changes that by +0.06 eV. Extrapolating the basis, by runs with harder PAW files and cutoffs of up to 260 eV on a coarser mesh, and by a remainder that is fitted to higher cutoffs in small cells, changes it by 0.00 eV. The numerical error is about ±0.08 eV, mostly from the k-mesh."]}, "run_times": {"this_property": ["G₀W₀@r²SCAN quasiparticle energies with their ground state, 3 runs (8 atoms, 427 bands, 100 eV screening cutoff): from 7 s (4 k-points) to 23 s (32 k-points) on 4 vCPUs (AMD EPYC), summing to 49 s.", "G₀W₀@r²SCAN quasiparticle energies with their ground state (8 atoms, 75 k-points, 427 bands, 100 eV screening cutoff): 37 s on 16 vCPUs (Intel Xeon).", "G₀W₀@r²SCAN quasiparticle energies with their ground state, 2 runs (8 atoms, 4 k-points): 67 s (473 bands, 105 eV screening cutoff) and 2.5 min (881 bands, 165 eV screening cutoff) on 4 vCPUs (AMD EPYC).", "G₀W₀@r²SCAN quasiparticle energies with their ground state (8 atoms, 4 k-points, 1,691 bands, 260 eV screening cutoff): 3.5 min on 16 vCPUs (AMD EPYC).", "r²SCAN single point with band energies, 2 runs (8 atoms, 75 k-points): 6 s (bands at 2 k-points) and 7 s (bands at 15 k-points) on 4 vCPUs.", "r²SCAN+SOC single point with band energies (8 atoms, 75 k-points, with a search for the band edges over many further k-points): 11 s on 16 vCPUs (AMD EPYC).", "Together these used 88 vCPU-minutes."]}}